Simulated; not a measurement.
{"formula": "NBrCl", "space_group": "P-1", "property": "relaxed structure and formation energy", "method": {"name": "r²SCAN+rVV10", "program": "dft", "known_error": "On crystals of molecules or chains in our tests, it missed measured formation enthalpies by 0.07 eV per atom and volumes by 3% on average. Its competing phases and elements may have used any of our builds. Put on one zero, their energies agreed within 0.13 meV per atom in nine of ten, but about one magnetic run in fifty ended in another state."}, "notes": ["The hull is built from a list of measured and predicted phases of these elements, in the same method. Most of those were relaxed by a learned potential and then loosely by DFT, which in a few left the potential's cell as it was.", "A label such as Br1 counts that element's sites, in the structure's order.", "The gap of a halide in r²SCAN+rVV10 is typically 25 to 35% too narrow, by our tests."], "structure": {"cell": {"a": 3.898, "b": 6.469, "c": 6.811, "alpha": 67.94, "beta": 82.74, "gamma": 89.21}, "sites": [["N", "2i", 0.1086, 0.5134, 0.4367], ["Br", "1a", 0, 0, 0], ["Br", "1f", 0.5, 0, 0.5], ["Cl", "2i", 0.2566, 0.7469, 0.8471]], "relaxed_in": "r²SCAN+rVV10", "before_relaxation": {"source": "a calculated one from the Alexandria database", "space_group": "P1", "cell": {"a": 4.914, "b": 6.666, "c": 7.727, "alpha": 71.23, "beta": 72.09, "gamma": 88.81}, "sites": [["N", "1a", 0, 0, 0], ["N", "1a", 0.0433, 0.984, 0.1369], ["Br", "1a", 0.5171, 0.4866, 0.0947], ["Br", "1a", 0.5183, 0.4881, 0.5939], ["Cl", "1a", 0.3685, 0.2782, 0.4312], ["Cl", "1a", 0.667, 0.6964, 0.7566]]}}, "values": {"formation_energy_eV_per_atom": -0.089, "energy_above_hull_meV_per_atom": 14, "cohesive_energy_eV_per_atom": 2.62, "band_gap_eV": 2.04, "gap_is_direct": false, "least_direct_gap_eV": 2.12, "density_g_per_cm3": 2.72, "volume_Å3_per_atom": 26.3, "magnetic_order": "none", "dimensions_of_bonding": 1, "is_polar": false, "nearest_neighbours_Å": {"N–N": 1.09, "Br–Cl": 2.4}, "neighbours": {"N": "1 N at 1.09 Å", "Br1": "2 Cl at 2.40 Å (180° apart)", "Br2": "2 Cl at 2.40 Å (180° apart)", "Cl": "2 Br at 2.40 Å (101° apart)"}, "lowest_mixture_of_other_formulas": [{"formula": "BrCl", "space_group": "Cmcm", "share_of_atoms": 0.667, "formation_energy_eV_per_atom": -0.132, "structure_is_from": "the Materials Project"}, {"formula": "N2", "space_group": "P4_2/mnm", "share_of_atoms": 0.333, "formation_energy_eV_per_atom": -0.047, "structure_is_from": "the Materials Project"}], "energy_above_that_mixture_meV_per_atom": 14}, "notes_on_the_results": {"notes": ["DFT reaches this structure both by itself and after a learned potential has taken the relaxation's first steps. No distortion of lower symmetry was looked for, except any that an order of spins or orbitals brings, so the crystal may be unstable against one.", "The crystal's relaxation began in space group P1 with 6 atoms in the primitive cell, and ended within 0.03 Å of the higher symmetry of space group P-1.", "The strongest bonds, judged by their lengths, form chains and separate N₂ groups, and the shortest contact between those is N–N at 3.26 Å. That joins two of one kind of part, and not parts of different kinds.", "The formation energy is relative to N₂ molecules, solid Br₂ and Cl₂ molecules.", "No other structure of this formula was found to lie lower.", "No moments survive from a start with parallel spins.", "The band gap is indirect, from Γ to the zone-boundary point k = (0, 0.5, 0). The least direct gap lies at the zone-boundary point k = (0, 0.5, 0). Here k is in the reciprocal axes of the conventional cell."]}, "run_times": {"relaxation_and_ground_state": ["The learned potential PET-MAD, first guess at the structure, which DFT may not use (6 atoms): 17 s on 4 vCPUs (AMD EPYC).", "r²SCAN+rVV10 single point, 2 runs (6 atoms, spin-polarised): 16 s (54 k-points) and 18 s (45 k-points) on 4 vCPUs (Intel Xeon).", "r²SCAN+rVV10 relaxation, 3 runs (6 atoms): from 6 s (54 k-points, 2 steps) to 19 s (240 k-points, 2 steps) on 16 vCPUs (Intel Xeon), summing to 44 s.", "r²SCAN+rVV10 relaxation, 2 runs (6 atoms): 8 s (45 k-points, 2 steps) and 28 s (36 k-points, 11 steps) on 4 vCPUs (Intel Xeon).", "r²SCAN+rVV10 single point with band energies (6 atoms, 54 k-points, bands at 215 k-points): 7 s on 16 vCPUs (Intel Xeon).", "r²SCAN+rVV10 single point with band energies, 2 runs (6 atoms, 54 k-points): 11 s (bands at 15 k-points) and 12 s (bands at 29 k-points) on 4 vCPUs (Intel Xeon).", "Together these used 21 vCPU-minutes."]}}